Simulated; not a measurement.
{"formula": "CdGeO3", "space_group": "R-3", "property": "infrared spectrum", "method": {"name": "r²SCAN, from the harmonic vibrations at Γ and the Born charges", "program": "dft", "known_error": "In our tests of r²SCAN on 200 measured infrared and Raman lines of 41 crystals, half of the frequencies were within 1.6% and nine in ten within 7%, soft ones worst, but no intensity was compared with a measurement."}, "notes": ["By symmetry, the optical modes are 5Ag + 5Eg, seen in Raman spectra alone; and 4Au + 4Eu, seen in infrared spectra alone.", "Only a few kinds of bond are examined in naming a mode's motion, so it may also stretch others.", "The lines are at their harmonic, transverse frequencies. Stability away from Γ wasn't calculated. Intensities are areas, averaged over directions and for a mole of the formula as it's written. A relative one has the largest as 100, and is null where symmetry forbids the line. Brackets give the direction of the field that is absorbed. Only the main shares of the kinetic energy are given.", "The remaining notes are on the crystal's structure and ground state.", "The measured crystal that matches it was made under high pressure, and may be only metastable at normal pressure.", "A real form can lie above another if it is made at high pressure or temperature. DFT can also misrank two forms, as r²SCAN puts rutile above anatase, and hcp Co above bcc.", "The gap of an oxide of Zn, Cd, In or tetravalent Sn in r²SCAN is often half the real one."], "caution": "The crystal's structure or ground state is in some doubt; see the notes after the results.", "structure": {"cell": {"a": 5.111, "c": 15.016}, "sites": [["Cd", "6c", 0, 0, 0.1336], ["Ge", "6c", 0, 0, 0.3405], ["O", "18f", 0.0103, 0.3933, 0.929]], "relaxed_in": "r²SCAN", "starting_structure": "a measured one from the Crystallography Open Database"}, "values": {"infrared_active_lines": 8, "strongest_line_cm-1": 454, "its_intensity_km_per_mol": 1697, "total_intensity_km_per_mol": 3462, "highest_polar_longitudinal_frequency_cm-1": 688, "lines": [{"frequency_cm-1": 114, "symmetry": "Ag", "relative_intensity": null, "raman_active": true, "kinetic_energy": "Cd 96%"}, {"frequency_cm-1": 144, "symmetry": "Eg", "relative_intensity": null, "raman_active": true, "kinetic_energy": "Cd 95%"}, {"frequency_cm-1": 162, "symmetry": "Au (∥ c)", "relative_intensity": 13, "raman_active": false, "kinetic_energy": "Cd 47%, O 37%, Ge 16%"}, {"frequency_cm-1": 167, "symmetry": "Eu (⊥ c)", "relative_intensity": 4, "raman_active": false, "kinetic_energy": "Cd 50%, Ge 37%"}, {"frequency_cm-1": 209, "symmetry": "Ag", "relative_intensity": null, "raman_active": true, "kinetic_energy": "Ge 95%"}, {"frequency_cm-1": 277, "symmetry": "Eg", "relative_intensity": null, "raman_active": true, "kinetic_energy": "O 94%"}, {"frequency_cm-1": 325, "symmetry": "Eu (⊥ c)", "relative_intensity": 36, "raman_active": false, "kinetic_energy": "O 85%"}, {"frequency_cm-1": 336, "symmetry": "Eg", "relative_intensity": null, "raman_active": true, "kinetic_energy": "Ge 90%"}, {"frequency_cm-1": 378, "symmetry": "Ag", "relative_intensity": null, "raman_active": true, "kinetic_energy": "O 99%"}, {"frequency_cm-1": 400, "symmetry": "Au (∥ c)", "relative_intensity": 3, "raman_active": false, "kinetic_energy": "O 71%, Ge 24%"}, {"frequency_cm-1": 429, "symmetry": "Eg", "relative_intensity": null, "raman_active": true, "kinetic_energy": "O 95%", "motion": "stretches Ge–O"}, {"frequency_cm-1": 454, "symmetry": "Eu (⊥ c)", "relative_intensity": 100, "raman_active": false, "kinetic_energy": "O 83%, Ge 16%", "motion": "stretches Ge–O"}, {"frequency_cm-1": 516, "symmetry": "Au (∥ c)", "relative_intensity": 45, "raman_active": false, "kinetic_energy": "O 71%, Ge 29%", "motion": "stretches Ge–O"}, {"frequency_cm-1": 544, "symmetry": "Eu (⊥ c)", "relative_intensity": 2, "raman_active": false, "kinetic_energy": "O 99%", "motion": "stretches Ge–O"}, {"frequency_cm-1": 588, "symmetry": "Ag", "relative_intensity": null, "raman_active": true, "kinetic_energy": "O 98%", "motion": "stretches Ge–O"}, {"frequency_cm-1": 645, "symmetry": "Au (∥ c)", "relative_intensity": 1, "raman_active": false, "kinetic_energy": "O 100%", "motion": "stretches Ge–O"}, {"frequency_cm-1": 692, "symmetry": "Eg", "relative_intensity": null, "raman_active": true, "kinetic_energy": "O 98%", "motion": "stretches Ge–O"}, {"frequency_cm-1": 704, "symmetry": "Ag", "relative_intensity": null, "raman_active": true, "kinetic_energy": "O 100%", "motion": "stretches Ge–O"}]}, "ground_state": {"method": "r²SCAN", "program": "dft", "energy_above_hull_meV_per_atom": 12, "magnetic_order": "none"}, "notes_on_the_results": {"notes": ["The Born charges, as means over directions and each element's atoms, are 2.50 for Cd, 3.97 for Ge and −2.16 for O. A line's dipole needn't follow from the mean Born charges, since their principal values run from −2.60 to −1.54 for O.", "The remaining notes are on the crystal's structure and ground state.", "Another structure of this formula, one from the Materials Project in space group I4_1/a, lies 7 meV per atom below the crystal."]}, "run_times": {"this_property": ["r²SCAN DFPT Γ-point phonons, permittivity and Born charges with their ground state (10 atoms, 162 k-points, further k-points of its own for the field's response): 35 s on 16 vCPUs (AMD EPYC)."]}}